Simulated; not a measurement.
{"formula": "GaTaO4", "space_group": "P2/c", "property": "core-level binding energy in X-ray photoemission", "of": {"line": "Ga 2p3/2"}, "method": {"name": "HSE06 without the valence electrons' spin–orbit coupling, with a core electron taken out of one atom in a supercell of 48 atoms, and the valence electrons relaxed (ΔSCF)", "program": "dft", "known_error": "In our tests without moments, this calculation in HSE06 put 15 measured lines of elements past Ti too low by 0.4 to 2.8 eV, so only differences between one element's crystals should be set against measurements."}, "notes": ["The hole leaves the supercell charged. The DFT code adds 0.56 eV for its periodic images, with the electrons' permittivity of 4.5 to 4.9 that it gives in r²SCAN.", "Counted from the valence band's top, an energy tells as much of that top as of the atom's charge, and a spectrum that is counted from the Fermi level would lie higher.", "The energies are the calculation's own, with no measured line to set their scale. In the supercell, the DFT code's search for a lower state of the electrons was off. Satellites, vibrations and surfaces are left out.", "The remaining notes are on the crystal's structure and ground state.", "In a wide-gap oxide of Ti, V, Nb, Ta, Mo or W, the gap in r²SCAN is typically 0 to 15% below the measured edge of absorption, by our tests."], "structure": {"cell": {"a": 4.595, "b": 5.574, "c": 4.966, "beta": 90.53}, "sites": [["Ga", "2e", 0, 0.1617, 0.25], ["Ta", "2f", 0.5, 0.6797, 0.25], ["O", "4g", 0.229, 0.1139, 0.9206], ["O", "4g", 0.2718, 0.386, 0.4194]], "relaxed_in": "r²SCAN", "starting_structure": "a calculated one from the Materials Cloud three-dimensional crystals database, as copied in the data set Massive Atomic Diversity"}, "values": {"binding_energy_from_the_valence_band_top_eV": 1111.71, "counted_from": "the valence band's top"}, "ground_state": {"method": "r²SCAN", "program": "dft", "energy_above_hull_meV_per_atom": 0, "magnetic_order": "none"}, "notes_on_the_results": {"notes": ["The same calculation in plain r²SCAN gives 1117.89 eV. Part of that difference is the core's own, and alike in all of the element's crystals."]}, "run_times": {"this_property": ["HSE06 single point (12 atoms, 32 k-points): 9 s on 16 vCPUs (AMD EPYC).", "r²SCAN DFPT permittivity and Born charges with their ground state (12 atoms, 72 k-points, further k-points of its own for the field's response): 9 s on 16 vCPUs (AMD EPYC).", "pydefect, image-charge correction: 1 s on 4 vCPUs (AMD EPYC).", "HSE06 ΔSCF core-level binding energy from a ground state and a spin-polarised core-hole run (48 atoms, 2×2×2 k-mesh): 7.4 min on 16 vCPUs (AMD EPYC).", "r²SCAN single point (12 atoms, 32 k-points): 7 s on 4 vCPUs (AMD EPYC).", "r²SCAN ΔSCF core-level binding energy from a ground state and a spin-polarised core-hole run (48 atoms, 2×2×2 k-mesh): 29 s on 16 vCPUs (AMD EPYC).", "Together these used 2.2 vCPU-hours."]}}